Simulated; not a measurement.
{"formula": "MgCdO2", "space_group": "R3m", "property": "Raman spectrum", "method": {"name": "harmonic modes at Γ, from force constants, Born charges and Raman tensors by perturbation theory in r²SCAN, with Placzek's formula for a powder's areas at 532 nm and 300 K, off resonance", "program": "The DFT code, with our own scripts for the modes, their symmetries and their areas", "known_error": "In our tests on 40 insulators, half of 110 measured Raman lines were met within 1.4%, and nine in ten within 7%; the line of largest area was the one that is measured strongest in 8 of 10 crystals (whose spectra we took from memory), and no efficiency was set against a measured one."}, "notes": ["Strongest means of largest area. Widths aren't calculated, and a narrow line may stand taller.", "Only a few kinds of bond are examined in naming a mode's motion, so it may also stretch others.", "Stability away from Γ wasn't calculated.", "The remaining notes are on the crystal's structure and ground state.", "The gap of an oxide of Zn, Cd, In or tetravalent Sn in r²SCAN is often half the real one."], "caution": "Some of these results are doubtful; see the notes after them.", "values": {"lines_allowed_by_symmetry": 6, "strongest_line_cm-1": 88, "strongest_line_percent_of_area": 58, "strongest_line_efficiency_1e-9_per_cm_per_sr": 280, "total_efficiency_1e-9_per_cm_per_sr": 470, "lines": [{"frequency_cm-1": 88, "symmetry": "E", "area_percent_of_strongest": 100, "kinetic_energy_and_motion": "Mg 46%, O 31%, Cd 23%"}, {"frequency_cm-1": 303, "symmetry": "A1", "area_percent_of_strongest": 23, "kinetic_energy_and_motion": "Mg 35%, Cd 33%, O 31%"}, {"frequency_cm-1": 378, "symmetry": "E", "area_percent_of_strongest": 5, "kinetic_energy_and_motion": "O 89%"}, {"frequency_cm-1": 439, "symmetry": "E", "area_percent_of_strongest": 6, "kinetic_energy_and_motion": "O 61%, Mg 38%; stretches Mg–O"}, {"frequency_cm-1": 468, "symmetry": "A1", "area_percent_of_strongest": 37, "kinetic_energy_and_motion": "O 67%, Mg 32%"}, {"frequency_cm-1": 567, "symmetry": "A1", "area_percent_of_strongest": 2, "kinetic_energy_and_motion": "O 82%, Mg 18%; stretches Mg–O"}], "optical_modes_by_where_symmetry_allows_them": {"Raman and infrared": "3A1 + 3E"}, "mean_electronic_permittivity": 3.99}, "structure": {"cell": {"a": 3.37, "c": 17.02}, "sites": [["Mg", "3a", 0, 0, 0], ["Cd", "3a", 0, 0, 0.4965], ["O", "3a", 0, 0, 0.3676], ["O", "3a", 0, 0, 0.8858]], "relaxed_in": "r²SCAN", "starting_structure": "a calculated one from the Alexandria database"}, "ground_state": {"method": "r²SCAN", "program": "dft", "energy_above_hull_meV_per_atom": 153, "magnetic_order": "none"}, "notes_on_the_results": {"notes": ["For the three strongest lines, the sites with at least 15% of the kinetic energy are: Mg (46%), O1 (30%) and Cd (23%) in the E line at 88 cm⁻¹; O1 (67%) and Mg (32%) in the A1 line at 468 cm⁻¹; Mg (35%), Cd (33%) and O2 (18%) in the A1 line at 303 cm⁻¹. An element's sites are numbered in the structure's order.", "With a least direct gap of only 1.22 eV in r²SCAN, the Raman strengths are rough, and in our test a gap of 1.2 eV gave ZnO the wrong strongest line. They grow fast as a gap narrows, so any error in the gap shows in them, and a laser of 2.33 eV that is near the real gap, or above it, gives other strengths, by resonance.", "Polar modes are given at their transverse frequencies, with only the Raman area that is scattered within about 15 cm⁻¹ of those. Their longitudinal and oblique waves scatter at other frequencies, up to 651 cm⁻¹, and are left out of the lines, the total and the shares.", "The remaining notes are on the crystal's structure and ground state.", "Another structure of this formula, one from OQMD in space group R-3m, lies 95 meV per atom below the crystal."]}, "run_times": {"this_property": ["r²SCAN DFPT Γ-point phonons, permittivity and Born charges with their ground state (4 atoms, 500 k-points, further k-points of its own for the field's response): 18 s on 16 vCPUs (Intel Xeon).", "r²SCAN DFPT Raman tensors and χ⁽²⁾ with their ground state (4 atoms, 7×7×7 k-mesh, 13×13×13 k-mesh for the density and further k-points of its own for the field's response): 1.8 min on 16 vCPUs (AMD EPYC).", "Together these used 34 vCPU-minutes."]}}